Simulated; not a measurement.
{"formula": "SrMnO3", "space_group": "P6_3/mmc", "property": "electronic permittivity and Born charges", "method": {"name": "HSE06 perturbation theory, with the ions held, on the structure from r²SCAN+U (U = 1.7 eV on Mn), in its magnetic order", "program": "dft", "known_error": "In our tests of HSE06 on 15 magnetic insulators, beside four in which it gave no value or didn't finish, the electronic permittivity was typically 6% from the measured one, and no crystal's mean error was much over 10%, except in two compounds of Eu, whose values were 20 and 51% too high."}, "notes": ["The indices and the reflectance, at normal incidence, hold well below the gap and above the vibrations, and the polarisability is by Clausius and Mossotti's relation. A single permittivity is a mean over directions, and the single index and the reflectance follow from the mean electronic permittivity. The principal indices are listed lowest first, and the birefringence is their spread.", "Tensors have x along a and y in the plane of a and b, and a Born tensor is that of the atom at its site's listed position, with a row for each direction of the field. An element's sites are numbered in the structure's order.", "The remaining notes are on the crystal's structure and ground state.", "In our tests on oxides, the gap in r²SCAN with a U missed measured ones by 0.5 eV on average, and was about as often too wide as too narrow.", "r²SCAN+U can choose the wrong magnetic order, or give one to a crystal that really has none."], "caution": "Some of these results are doubtful; see the notes after them.", "structure": {"cell": {"a": 5.448, "c": 9.077}, "sites": [["Sr", "2a", 0, 0, 0], ["Sr", "2c", "1/3", "2/3", 0.25], ["Mn", "4f", "1/3", "2/3", 0.6131], ["O", "6g", 0.5, 0, 0], ["O", "6h", 0.8189, 0.6378, 0.25]], "relaxed_in": "r²SCAN+U (U = 1.7 eV on Mn)", "starting_structure": "a measured one from the Crystallography Open Database"}, "values": {"electronic_permittivity": 5.29, "refractive_index": 2.3, "principal_refractive_indices": [2.197, 2.197, 2.493], "birefringence": 0.296, "reflectance_below_the_gap": 0.155, "electronic_polarisability_Å3_per_formula_unit": 8.19, "electronic_permittivity_tensor": [[4.83, 0, 0], [0, 4.83, 0], [0, 0, 6.21]], "born_charges_e": [{"site": "Sr1", "mean": 2.93, "tensor": [[3.06, 0, 0], [0, 3.06, 0], [0, 0, 2.66]]}, {"site": "Sr2", "mean": 2.51}, {"site": "Mn", "mean": 4.73, "tensor": [[3.99, 0, 0], [0, 3.99, 0], [0, 0, 6.2]]}, {"site": "O1", "mean": -2.81, "tensor": [[-1.31, 0, 0], [0, -4.05, -1.8], [0, -2.28, -3.06]]}, {"site": "O2", "mean": -2.16, "tensor": [[-1.27, 0, 0], [0, -2.4, 0], [0, 0, -2.8]]}]}, "measured": ["Measured on SrMnO3 (cubic perovskite, Pm-3m): electronic permittivity 7.6 (ceramic, 300 K, infrared reflectivity above the phonon frequencies)."], "ground_state": {"method": "r²SCAN+U", "program": "dft", "energy_above_hull_meV_per_atom": 0, "magnetic_order": "antiferromagnetic"}, "notes_on_the_results": {"notes": ["The structure's stability wasn't tested in HSE06. In PBEsol+U a vibration at Γ is imaginary, at 72i cm⁻¹."]}, "run_times": {"this_property": ["HSE06 single point (20 atoms, 32 k-points, spin-polarised): 68 s on 16 vCPUs (AMD EPYC).", "HSE06 DFPT permittivity and Born charges with their ground state (20 atoms, 32 k-points, spin-polarised): 7.2 min on 16 vCPUs (AMD EPYC).", "Together these used 2.2 vCPU-hours."]}}